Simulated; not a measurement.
{"property": "migration barrier of a dopant or an impurity", "host": "YF3", "host_structure": "orthorhombic", "guest": "Fe", "defect": "interstitial Fe", "charge": 3, "unpaired_electrons": 5, "choice_of_charge": "A rough first look in r²SCAN tried the charges +3, +2, +1 and 0. This one was taken as the lowest of those over part of the gap. It needn't be the stable one at a given Fermi level.", "definition": "The highest point of the lowest path that was found on which the guest can travel without end in at least one direction, counted from the defect's lowest form (a form is a relaxed local minimum), at a fixed charge and spin. As for diffusion in equilibrium, the path needn't pass through that form, though a guest that starts there has to get out of it first. The guest may take a host atom's site while that atom stays beside it (within 3.3 Å for the lowest form, unless the path has a lower one, and about 4.6 Å on the way, or 0.3 Å more in the larger cell). It leaves out the energy to form the defect, and any trapping at others.", "method": "Plane-wave PAW DFT in our DFT code, on the host's r²SCAN lattice, with the supercell fixed and all atoms free. Forms were relaxed from many starts and joined by climbing-image elastic bands, in r²SCAN at 420 eV, in 64 sites with one mean-value k-point. The search then went on from its low forms and hops in 256 sites with the Γ point. In all it took 113 relaxations and 77 bands in r²SCAN. r²SCAN's barrier is from single points on the deciding structures, at 520 eV with one mean-value k-point. HSE06's adds to each of those the change from r²SCAN to HSE06 in the 64-site cell, where both relaxed the forms and the bands. HSE06 had no search of its own. The number of unpaired electrons was held, and a path on which it changes could be lower. A charged cell has a uniform background, and no correction, which would nearly cancel in a barrier. There is no zero-point, thermal, spin–orbit or added dispersion term.", "known_errors": "Against measured barriers of interstitials, r²SCAN missed 13 in covalent semiconductors, mostly silicon, by 0.11 eV on average (at worst 0.75 too low); 5 of H, Li and He in TiO₂, SnO₂ and In₂O₃ by 0.42 eV on average (at worst 1.15 too low); and 10 loosely measured ones, most in nitrides, by 0.43 eV on average (at worst 1.15 too low). HSE06 did about as well. None was of a halogen or in HfO₂, ZrO₂ or Al₂O₃, and a measured barrier can include trapping or be along a harder direction. The search can miss a lower form or path. A second one, with other random starts and twice the effort, moved 3 of 97 barriers by over 0.1 eV. VASP, on the same structures, came within 0.02 eV of 18 r²SCAN barriers of closed-shell defects in hosts with a gap, on average, and 0.11 at worst.", "migration_barrier_eV": {"r2SCAN": 1.73, "HSE06": 1.78}, "r2SCAN_barrier_is_for_travel": "along [0 1 0]", "directions": {"about": "These are r²SCAN's as relaxed, and those by extent count from form A. Directions and planes are in the conventional cell, and stand for their equivalents, which together may span more dimensions than one path does. All but the lowest had a lighter search, and so are upper bounds.", "r2SCAN_barriers_by_extent_of_travel_eV": {"along [0 1 0]": 1.73, "in all three dimensions": 2.2}}, "path": {"about": "Structures and energies here are r²SCAN's as relaxed, before the final single points, and energies count from form A. A letter stands for all of a form's copies by symmetry, and a hop may be taken either way. Up to five of the lowest forms are listed, with those on the path. Other atoms than those named may lie well off their sites.", "forms": {"A": {"r2SCAN_energy_eV": 0.0, "is": "Fe between the sites. Nearest to the guest are 6 F at 1.88 to 1.93 Å."}, "B": {"r2SCAN_energy_eV": 0.6, "is": "Fe between the sites. Nearest to the guest are 6 F at 1.89 to 2.04 Å."}, "C": {"r2SCAN_energy_eV": 1.34, "is": "Fe between the sites, with a displaced Y atom 3.0 Å from it. Nearest to the guest are 6 F at 1.86 to 2.11 Å."}, "D": {"r2SCAN_energy_eV": 1.69, "is": "Fe between the sites. Nearest to the guest are 6 F at 1.81 to 2.04 Å."}, "E": {"r2SCAN_energy_eV": 2.04, "is": "Fe between the sites. Nearest to the guest are 6 F at 1.82 to 2.16 Å."}}, "hops": [{"hop": 1, "between": ["A", "B"], "largest_moves": "F by 1.0 Å and Fe by 0.7 Å", "r2SCAN_energies_along_it_eV": [0.0, 0.12, 0.43, 0.63, 0.6]}, {"hop": 2, "between": ["B", "D"], "largest_moves": "Fe by 1.8 Å", "r2SCAN_energies_along_it_eV": [0.6, 0.79, 1.04, 1.31, 1.73, 1.69], "is_the_highest": true}], "a_sequence_of_hops_that_repeats": [1, 2, 2, 1], "at_the_highest_saddle": "Nearest to the guest are 5 F at 1.80 to 1.99 Å."}, "r2SCAN_as_relaxed_by_sites_in_the_supercell_eV": {"64": 1.9, "256": 1.73, "64, for the larger cell's form and saddle": 1.9}, "structures": {"about": "The cells are the host's r²SCAN ones. The atoms are those within 4.5 Å of the guest, in Å from it, as r²SCAN relaxed them. The saddle needn't lie beside the lowest form.", "space_group": "Pnma (62)", "conventional_cell_ang": [[6.374, 0.0, 0.0], [0.0, 6.862, 0.0], [0.0, 0.0, 4.377]], "supercell_ang": [[12.748, 0.0, -8.754], [-12.748, 0.0, -8.754], [0.0, 13.723, 8.754]], "lowest_form": ["Fe 0.00 0.00 0.00", "F 0.28 1.77 0.59", "F -0.28 -1.77 -0.59", "F -0.91 -0.48 1.61", "F 0.91 0.48 -1.61", "F 1.79 -0.43 0.58", "F -1.79 0.43 -0.59", "F 1.00 0.43 2.81", "F -1.01 -0.43 -2.82", "Y 2.47 1.94 -0.39", "Y -2.47 -1.94 0.38", "Y 1.06 -1.88 2.44", "Y -1.07 1.88 -2.44", "Y -0.83 1.85 2.70", "Y 0.82 -1.85 -2.70", "F -0.89 -2.95 1.68", "F 0.89 2.96 -1.69", "F 2.09 -2.94 0.64", "F -2.09 2.94 -0.64", "F 2.88 -1.69 -1.75", "F -2.88 1.69 1.74", "F 3.29 1.70 1.72", "F -3.30 -1.70 -1.73", "F 4.10 0.43 -0.53", "F -4.10 -0.43 0.52", "F 1.10 3.03 2.75", "F -1.10 -3.03 -2.76", "F 1.04 -3.85 -1.66", "F -1.04 3.85 1.66", "Y 4.01 -1.74 0.24", "Y -4.02 1.74 -0.24", "F 3.21 -1.62 2.54", "F -3.21 1.62 -2.54", "F -2.14 0.41 3.85", "F 2.14 -0.41 -3.85", "F -0.24 -1.70 4.13", "F 0.23 1.70 -4.13", "F 2.14 3.92 0.50", "F -2.14 -3.92 -0.50"], "highest_saddle": ["Fe 0.00 0.00 0.00", "F 1.73 0.21 -0.47", "F -0.91 -1.14 1.17", "F -0.76 1.30 1.13", "F -1.54 0.14 -1.09", "F 0.18 -1.65 -1.10", "F 0.16 1.97 -1.15", "Y 0.53 0.26 -2.72", "F 1.82 -0.97 1.90", "Y 0.14 0.19 3.08", "Y -3.02 0.15 0.79", "F 2.04 1.40 2.08", "F 0.98 -3.25 0.77", "F -2.98 -1.94 -0.09", "F 2.26 -1.14 -2.50", "Y -1.21 -3.39 0.15", "F -2.07 0.17 2.99", "F -2.92 2.22 -0.08", "Y 3.58 0.19 0.81", "F 2.34 1.51 -2.49", "F -1.02 -1.08 -3.46", "F 1.02 3.56 0.76", "F 0.10 -2.06 3.21", "F 3.28 -1.95 -0.08", "Y -1.17 3.66 0.14", "F -1.08 1.45 -3.49", "F 0.09 2.41 3.16", "F 3.31 2.29 -0.09", "Y 2.07 -3.26 -1.53", "F -2.09 -3.23 -2.13", "Y 2.06 3.59 -1.51", "F -2.16 -3.27 2.20"]}, "warnings_in_any_run_including_those_set_aside": {"cutoff_below_recommended": "The cutoff of 420 eV is below the recommended 500 eV.", "changed_orbitals": "An atom's p, d or f electrons moved to other orbitals or atoms between two SCF runs.", "changed_spin": "The magnetic moment of an atom or the cell changed by 0.2 Bohr magnetons between two SCF runs.", "neb_end_point": "The last end point is at least 0.598 eV higher than another geometry on the same side of the energy maximum, so the barrier from this end point is underestimated."}, "run_times": ["a first look at one charge, with several r²SCAN relaxations side by side, in our DFT code (65 atoms): 433 s on 16 vCPUs (AMD EPYC).", "a stretch of the search, which is many r²SCAN relaxations and elastic bands, in our DFT code, 4 runs (65 to 257 atoms): 283 to 6,659 s each on 16 vCPUs (AMD EPYC).", "r²SCAN single point, in our DFT code, 3 runs (65 atoms): 17 to 18 s each on 16 vCPUs (AMD EPYC).", "r²SCAN single point, at the higher cutoff and on the finer mesh, in our DFT code, 4 runs (257 atoms): 177 to 213 s each on 16 vCPUs (AMD EPYC).", "relaxations in r²SCAN and then in HSE06, in our DFT code (65 atoms): 134 s on 16 vCPUs (AMD EPYC).", "elastic bands in r²SCAN and then in HSE06, with their ends' relaxations, in our DFT code, 3 runs (65 atoms): 471 to 634 s each on 16 vCPUs (AMD EPYC).", "HSE06 single point, in our DFT code (65 atoms): 69 s on 16 vCPUs (AMD EPYC)."]}